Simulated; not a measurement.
{"title": "ClF breaking the Si–Si dimer bond of (*Si)₂(*SiCl)SiCl, on Si(100)-(2×1), with one Cl on each dimer atom", "sort": "cleavage of a dimer bond", "process": "chemical etching, by neutral molecules or atoms in a vacuum, with no ions, light or solvent", "equation": "(*Si)₂(*SiCl)SiCl + ClF(g) → (*Si)₂SiClF + *SiCl₂", "notation": "A star marks an atom that is bound to the rest of the solid, a dot a dangling bond, and (g) one molecule or atom in the gas.", "surface": "Si(100)-(2×1), with one Cl on each dimer atom.", "molecules": ["ClF, chlorine monofluoride"], "series": [{"series": "A molecule breaks one of a surface atom's bonds (the proton's relay: none; the surface: Si(100)-(2×1), with one Cl on each dimer atom; the site: 1; the bond: to *SiCl (a dimer bond); the atom's end groups: Cl; the atom's bonds to the solid: 3)", "what_changes": "the etchant", "here": "ClF"}, {"series": "A molecule breaks one of a surface atom's bonds (the etchant: ClF; the proton's relay: none; the surface: Si(100)-(2×1), with one Cl on each dimer atom; the site: 1; the atom's end groups: Cl; the atom's bonds to the solid: 3; the kind of bond: one to the solid)", "what_changes": "the bond", "here": "to *SiCl (a dimer bond)"}, {"series": "A molecule breaks one of a surface atom's bonds (the etchant: ClF; the proton's relay: none; the atom's end groups: Cl; the atom's bonds to the solid: 3; the kind of bond: one to the solid)", "what_changes": "the surface and its site, and where an atom has unlike bonds the one that breaks", "here": "Si(100)-(2×1), with one Cl on each dimer atom; site 1; (*Si)₂(*SiCl)SiCl; bond to *SiCl (a dimer bond)"}], "method": {"slab": "The slab was cut from the bulk crystal, with 7 atomic layers and an H-capped back. The lowest 2 layers and their H are held. For this record DFT relaxed all but the 32 held atoms of the slab's 80 (Si₅₆H₁₆Cl₈), in a periodic cell of 10.87 by 10.87 Å at 90° (1.18 nm²) that is 27.5 Å high. The cell's sides and the held atoms' places were set beforehand, with our DFT code, another plane-wave PAW code.", "dft": "Plane-wave PAW DFT in VASP 6.6.1, with a cutoff of 500 eV, a 2×2 mesh of k-points shifted from Γ by 0.5 and 0.5 of a step, Gaussian smearing of 0.01 eV and a dipole correction. Each gas is one molecule in a box, at the same cutoff. The PAW datasets are VASP's Cl_h, F_GW_new, H_GW and Si, whose projectors are applied in real space on slabs. Structures were converged on r²SCAN+rVV10's own forces, to 0.03 eV/Å unless a doubt says otherwise, by our optimiser, in which a learned potential only chooses the next point. Each energy is then a single point from a fresh start, with its total moment held at a whole number. Where a closed shell on a slab had orbitals that polarise easily, or a narrow gap, a start with opposed moments was tried too, and a triplet if that won, if the gap was narrow or, in r²SCAN+rVV10, if one atom had filled and empty levels close together. A molecule with a small gap was tried at other total moments. Other methods began from r²SCAN+rVV10's moments, and on a slab kept an open shell's total. The lowest state is given, and that search can miss a lower one. The values in HSE06-D3(BJ), rev-vdW-DF2 and RPBE are such single points on r²SCAN+rVV10's structures, and not those methods' own minima or saddles. RPBE has no dispersion term, so can put a state that dispersion binds, as it does a large adsorbed molecule, far too high. Short launches in RPBE start each run, seed its spins, and print the charges of r²SCAN+rVV10's orbitals, which they then hold still. Their energies and forces, of which VASP can warn, aren't used. HSE06's exact exchange is on VASP's coarser grid (PRECFOCK = Fast), which by an estimate puts about 1% of such cases off by 0.02 to 0.05 eV, or over 10% of a small value.", "search": "Paths were searched with the potential PET-MAD (PET-MAD-S 1.6, learned from r²SCAN without spin), with D3(BJ) added. From 1 choice of reacting atoms it relaxed 80 poses with the bonds half made, tried to climb from 16 of them to saddles, and drove the bonds from 26 other starts, and found 0 paths. The lowest paths, if any, were then tried in DFT. Each saddle has a negative curvature in DFT, and was followed down on both sides. A lower path, or another reaction altogether, may exist. Any barrier between the gas and the path's start wasn't searched for in DFT. Beside those counts, a second search from 39 new starts, with another learned potential, offered DFT no further path. Paths that begin after some other reaction were refused. That was so for 2 of the first search's tries, so another reaction may come first. The lowest product was also sought by a second search, from new starts. Products with no other broken bond were also sought from every side of the bond. The searches for paths gave DFT none of this step. In a further try DFT led the etchant to the bond along 2 open lines, which PET-MAD had helped to choose. On a line, one of the etchant's atoms was held near points 0.2 Å apart while the rest relaxed roughly, and was then let go. Saddles were sought freely from the humps of any line that ended as asked. Of 2 starts, none gave the step's new bonds with no other change, and 2 took the etchant to another atom or bond. DFT then repeated 2 refused starts, from this try or the earlier searches, with the same step at any atom that is equivalent by symmetry now counting. The path that is given came from that try. The etchant bound at such an equivalent atom, and the structures up to there were moved to the named one by that symmetry.", "clusters": "A value “on a cluster” is the slab's in HSE06-D3(BJ), plus the named method's less HSE06-D3(BJ)'s on H12Cl3FSi9, which is cut from each structure around the reacting atoms, with H on its 12 cut bonds. A gas is its own cluster. Those runs are PySCF's, all-electron and scalar-relativistic (X2C), with density fitting and no counterpoise correction. The functionals are in x2c-TZVPPall with added diffuse functions, and the VV10 and rVV10 terms are evaluated on densities that were converged without them. Whatever the cluster leaves out, such as most of a molecule's binding by dispersion, stays the hybrid's. As a test of the cut, the change from r²SCAN+rVV10 to HSE06-D3(BJ) in the barrier differs by 0.05 eV between cluster and slab, or 10% of that value. In six steps of deposition, ωB97M-V's values on a cluster lay a mean 0.07 eV (6%) from its values on the whole slab in our DFT code, mostly binding more, and 0.19 eV (25%) for one adsorption.", "zero_point_terms": "They are harmonic, from the vibrations of 10 atoms at and around the reacting bonds, with all the others held. DFT's are from central differences of 0.03 Å, which soften the turning of an X–H, so that a free H₂'s or HF's reads up to about 200i cm⁻¹. "}, "known_errors": ["Where 17 saddles from the same search were set against experiments, mostly for small molecules on silicon and metals, r²SCAN+rVV10's energy from the gas was off by 0.38 eV on average (70% of their mean size), and too low in 16. Against seven measured activation energies of eliminations from silanes, halodisilanes and germanes in the gas, r²SCAN+rVV10 with zero-point terms was off by 0.18 eV on average (8%), and missed our mark on the changes between like reactions (0.28 eV off, or about 100% of their mean size). On those molecules ωB97M-V (7%) and CCSD(T) (5%) met our marks. The highest step of one atom's removal didn't predict the measured activation energies of eight whole etches of Si and SiO₂, and missed our mark. Three of those, all by halogens or their atoms, had a stage for which no path to a stable product was found, and the other five were off by 0.8 eV on average (about 80%). These checks, and any counts of repeated searches, are from calculations in our DFT code, another code. The quickest 26 of 28 steps that were searched afresh in both codes had the same sort of outcome, though in one a search found only a part of the path. Their r²SCAN+rVV10 barriers and other energies differed by a mean 0.018 eV (under 2%), and by at most 0.05 eV but for two reaction energies (0.13 and 0.28 eV), whose searches probably found different products. The other 2 weren't compared.", "In a random 44 steps with a whole barrier, a harder search from another seed moved that by a mean 0.04 eV (3%), and lowered no highest saddle by over 0.05 eV, but in two it found only a barrier 0.3 or 0.5 eV (5 or 48%) higher. Of eight with a partial or stray path, it lowered one by 1.05 eV (75% of those barriers' mean). Of 11 with no barrier, it gave a saddle in one. ", "Energies are electronic ones, extrapolated to no smearing, with no zero-point, thermal or entropy terms and no spin–orbit coupling. They hold for this slab and coverage, and the slab's size wasn't varied for this case."], "doubts": ["In this step both of the molecule's halves form new bonds. A step in which one atom is taken and the rest escapes as a radical wasn't searched, and may be easier."], "reacting_bonds": {"mechanism_searched": "The reacting Si atom gains F, and the Si atom from which it parts gains Cl.", "site_and_mechanism": "directly", "bonds_to_form": ["Si49–F81", "Si52–Cl82"], "bonds_to_break": ["F81–Cl82", "Si49–Si52"]}, "outcome": "One saddle was found on the path. A free etchant may well be drawn to another atom first. At the saddle the atoms of one new bond are still 4.7 Å apart. The molecule's second half reaches its atom only as the structure relaxes, on a stretch where no other spin state was tried. It may well land elsewhere, or escape.", "values": [{"quantity": "barrier", "definition": "The energy of the saddle less that of the path's start.", "eV": {"r²SCAN+rVV10": 0.55, "HSE06-D3(BJ)": 0.64, "rev-vdW-DF2": 0.52, "RPBE": 0.97, "ωB97M-V on a cluster": 0.65}, "agreement": "The slab's 3 methods with dispersion span 0.12 eV, or 22% of r²SCAN+rVV10's value.", "zero_point_term_to_add_eV": {"r²SCAN+rVV10": -0.01}}, {"quantity": "saddle's energy from the gas", "definition": "The energy of the saddle less that of the reactants apart. It's negative where the saddle lies below the gas's level.", "eV": {"r²SCAN+rVV10": 0.34, "HSE06-D3(BJ)": 0.48, "rev-vdW-DF2": 0.3, "RPBE": 1.08, "ωB97M-V on a cluster": 0.54}, "agreement": "The slab's 3 methods with dispersion agree on the sign, and span 0.18 eV, or 53% of r²SCAN+rVV10's value. RPBE, without dispersion, has the same sign as r²SCAN+rVV10.", "zero_point_term_to_add_eV": {"r²SCAN+rVV10": 0.01}}, {"quantity": "reverse barrier", "definition": "The energy of the saddle less that of the path's end.", "eV": {"r²SCAN+rVV10": 4.19, "HSE06-D3(BJ)": 4.07, "rev-vdW-DF2": 3.83, "RPBE": 3.41, "ωB97M-V on a cluster": 4.4}, "agreement": "The slab's 3 methods with dispersion span 0.36 eV, or 9% of r²SCAN+rVV10's value.", "zero_point_term_to_add_eV": {"r²SCAN+rVV10": -0.05}}, {"quantity": "largest rise", "definition": "Each method's own largest rise from one state to a later one, between the reactants and the products, among the states that it calculated. In r²SCAN+rVV10 it's from the path's start to the saddle.", "eV": {"r²SCAN+rVV10": 0.55, "HSE06-D3(BJ)": 0.64, "rev-vdW-DF2": 0.52, "RPBE": 1.08, "ωB97M-V on a cluster": 0.65}, "agreement": "The slab's 3 methods with dispersion span 0.12 eV, or 22% of r²SCAN+rVV10's value.", "zero_point_term_to_add_eV": {"r²SCAN+rVV10": -0.01}}, {"quantity": "adsorption energy", "definition": "The energy of the path's start less that of the reactants apart. It's negative where the gas binds, before it reacts. Only places near the reacting sites were searched.", "eV": {"r²SCAN+rVV10": -0.21, "HSE06-D3(BJ)": -0.16, "rev-vdW-DF2": -0.22, "RPBE": 0.11, "ωB97M-V on a cluster": -0.11}, "agreement": "The slab's 3 methods with dispersion agree on the sign, and span 0.06 eV, or 29% of r²SCAN+rVV10's value. RPBE, without dispersion, has the opposite sign to r²SCAN+rVV10.", "zero_point_term_to_add_eV": {"r²SCAN+rVV10": 0.02}}, {"quantity": "reaction energy", "definition": "The energy of the path's end less that of the reactants apart. It's negative where the step releases energy. The product is the minimum in which this path ends, and may not be the lowest.", "eV": {"r²SCAN+rVV10": -3.85, "HSE06-D3(BJ)": -3.6, "rev-vdW-DF2": -3.53, "RPBE": -2.33, "ωB97M-V on a cluster": -3.86}, "agreement": "The slab's 3 methods with dispersion agree on the sign, and span 0.32 eV, or 8% of r²SCAN+rVV10's value. RPBE, without dispersion, has the same sign as r²SCAN+rVV10.", "zero_point_term_to_add_eV": {"r²SCAN+rVV10": 0.07}}, {"quantity": "reaction energy to the lowest product found", "definition": "The same equation's energy, to the lowest product of a separate search over sites and conformers, which a learned potential proposed and DFT relaxed. No path to that product was calculated. This case's series take this value. Its route or site: directly. In it Si49 is bonded to F81, Cl73, Si48 and Si41; Si52 is bonded to Cl76, Cl82, F81, Si43 and Si44; F81 is bonded to Si49 and Si52; Cl82 is bonded to Si52.", "eV": {"r²SCAN+rVV10": -3.99, "HSE06-D3(BJ)": -3.8, "rev-vdW-DF2": -3.66, "RPBE": -2.51}, "agreement": "The slab's 3 methods with dispersion agree on the sign, and span 0.33 eV, or 8% of r²SCAN+rVV10's value. RPBE, without dispersion, has the same sign as r²SCAN+rVV10."}], "rate_constants": {"about": "log₁₀ of rates in s⁻¹ over one saddle at one site, by harmonic transition-state theory. Each takes its method's energies, and r²SCAN+rVV10's quantum vibrations of the atoms that the zero-point terms cover, with those under 50 cm⁻¹ raised to that. The spread is that of the methods with dispersion. It isn't the whole error, since tunnelling, other paths, anharmonic motion and the other atoms' entropy are left out. None is given where a barrier is too low for the theory, or from a molecule that the method binds by under 3kT. They haven't been checked against measurements, and aren't rates of growth or etching.", "tables": [{"of": "From the gas over the saddle. It's for a free site and an ideal gas at 1 Torr, and holds while adsorbed molecules mostly desorb again. None is given where they would mostly fill the site.", "rates": [{"celsius": 25, "log10_per_second": {"r²SCAN+rVV10": -4.1, "HSE06-D3(BJ)": -6.4, "rev-vdW-DF2": -3.3, "RPBE": -16.6, "ωB97M-V on a cluster": -7.4}, "spread_in_decades": 4.1}, {"celsius": 250, "log10_per_second": {"r²SCAN+rVV10": -1.3, "HSE06-D3(BJ)": -2.6, "rev-vdW-DF2": -0.9, "RPBE": -8.4, "ωB97M-V on a cluster": -3.2}, "spread_in_decades": 2.3}, {"celsius": 600, "log10_per_second": {"r²SCAN+rVV10": 0.3, "HSE06-D3(BJ)": -0.4, "rev-vdW-DF2": 0.6, "RPBE": -3.9, "ωB97M-V on a cluster": -0.8}, "spread_in_decades": 1.4}]}, {"of": "From the path's start over the saddle. The molecule can desorb instead, so this doesn't rank gases by how readily they react.", "rates": [{"celsius": 25, "log10_per_second": {"r²SCAN+rVV10": 2.9, "HSE06-D3(BJ)": 1.3, "rev-vdW-DF2": 3.4, "RPBE": null, "ωB97M-V on a cluster": 1.1}, "spread_in_decades": 2.3}, {"celsius": 250, "log10_per_second": {"r²SCAN+rVV10": 6.8, "HSE06-D3(BJ)": 5.9, "rev-vdW-DF2": 7.1, "RPBE": null, "ωB97M-V on a cluster": null}}]}, {"of": "Backwards from the path's end over the saddle.", "rates": [{"celsius": 25, "log10_per_second": {"r²SCAN+rVV10": -56.9, "HSE06-D3(BJ)": -54.9, "rev-vdW-DF2": -50.8, "RPBE": -43.7, "ωB97M-V on a cluster": -60.4}, "spread_in_decades": 9.6}, {"celsius": 250, "log10_per_second": {"r²SCAN+rVV10": -26.6, "HSE06-D3(BJ)": -25.5, "rev-vdW-DF2": -23.1, "RPBE": -19.0, "ωB97M-V on a cluster": -28.6}, "spread_in_decades": 5.5}, {"celsius": 600, "log10_per_second": {"r²SCAN+rVV10": -10.5, "HSE06-D3(BJ)": -9.8, "rev-vdW-DF2": -8.4, "RPBE": -5.9, "ωB97M-V on a cluster": -11.7}, "spread_in_decades": 3.3}]}]}, "states": {"about": "All of these are r²SCAN+rVV10's, unless a key names another method. An atom's number is its place in the cell, and a bonded neighbour is any atom within about 1.3 times the sum of the covalent radii, which at a saddle can be a mere contact. Energies count from the surface before the step, with any arriving gas far away. An imaginary wavenumber is from DFT's curvature along a direction that the optimiser's model gave, so its size is roughly a lower limit. A slab's gap and edges are those of the whole thin slab at its k-points, surface states and underside included, so they aren't the material's own. Those points omit Γ, so they can overstate even the slab's gap, and serve only to compare states. Where a molecule has no bound empty level, its LUMO is a state of its box. The dipole is the whole cell's, and is positive where its positive end is on top. Bader's charges are left out where their basins were doubtful, and on a slab with covalent bonds between like atoms, where their signs can mislead. Hirshfeld's are on another scale, and are usually several times smaller. ", "in_order": [{"state": "the surface before the step", "is": "a minimum", "lengths_Å": {"Si49–Si52": 2.42}, "bonded_neighbours_Å": {"Si49": "Cl73 2.06, Si41 2.35, Si48 2.35, Si52 2.42", "Si52": "Cl76 2.06, Si44 2.35, Si43 2.35, Si49 2.42"}, "hirshfeld_charges_e": {"Si49": 0.1, "Si52": 0.1}, "gap_eV": {"r²SCAN+rVV10": 1.51, "HSE06-D3(BJ)": 1.95}, "band_edges_from_the_vacuum_eV": {"r²SCAN+rVV10": {"highest_filled": -6.21, "lowest_empty": -4.71}, "HSE06-D3(BJ)": {"highest_filled": -6.55, "lowest_empty": -4.6}}, "dipole_e_Å": -0.65}, {"state": "the arriving gas", "is": "a molecule of ClF", "lengths_Å": {"F81–Cl82": 1.63}, "bonded_neighbours_Å": {"F81": "Cl82 1.63", "Cl82": "F81 1.63"}, "hirshfeld_charges_e": {"F81": -0.09, "Cl82": 0.09}, "homo_lumo_gap_eV": {"r²SCAN+rVV10": 3.91, "HSE06-D3(BJ)": 5.49}}, {"state": "the path's start", "is": "a minimum", "energy_eV": -0.21, "lengths_Å": {"Si49–F81": 5.55, "Si52–Cl82": 4.17, "F81–Cl82": 1.65, "Si49–Si52": 2.43}, "bonded_neighbours_Å": {"Si49": "Cl73 2.05, Si41 2.35, Si48 2.35, Si52 2.43", "Si52": "Cl76 2.08, Si43 2.36, Si44 2.36, Si49 2.43", "F81": "Cl82 1.65", "Cl82": "F81 1.65"}, "hirshfeld_charges_e": {"Si49": 0.1, "Si52": 0.1, "F81": -0.12, "Cl82": 0.05}, "gap_eV": {"r²SCAN+rVV10": 1.5, "HSE06-D3(BJ)": 1.95}, "dipole_e_Å": -0.87}, {"state": "the saddle", "is": "a saddle", "energy_eV": 0.34, "lengths_Å": {"Si49–F81": 4.66, "Si52–Cl82": 3.12, "F81–Cl82": 1.66, "Si49–Si52": 2.54}, "angles_deg": {"Cl82–F81–Si49": 16, "Si52–Si49–F81": 75, "F81–Cl82–Si52": 157, "Si49–Si52–Cl82": 65}, "bonded_neighbours_Å": {"Si49": "Cl73 2.06, Si41 2.36, Si48 2.37, Si52 2.54", "Si52": "Cl76 2.06, Si44 2.36, Si43 2.37, Si49 2.54", "F81": "Cl82 1.66", "Cl82": "F81 1.66"}, "hirshfeld_charges_e": {"Si49": 0.1, "Si52": 0.1, "F81": -0.1, "Cl82": 0.1}, "gap_eV": {"r²SCAN+rVV10": 1.27, "HSE06-D3(BJ)": 1.86}, "dipole_e_Å": -0.73}, {"state": "the path's end", "is": "a minimum", "energy_eV": -3.85, "lengths_Å": {"Si49–F81": 1.63, "Si52–Cl82": 2.09, "F81–Cl82": 2.64, "Si49–Si52": 3.7}, "bonded_neighbours_Å": {"Si49": "F81 1.63, Cl73 2.02, Si48 2.32, Si41 2.39", "Si52": "Cl76 2.04, Cl82 2.09, Si44 2.34, Si43 2.40", "F81": "Si49 1.63", "Cl82": "Si52 2.09"}, "hirshfeld_charges_e": {"Si49": 0.23, "Si52": 0.19, "F81": -0.15, "Cl82": -0.07}, "gap_eV": {"r²SCAN+rVV10": 1.59, "HSE06-D3(BJ)": 2.04}, "dipole_e_Å": -0.64}]}, "structures": {"about": "Positions in Å of the reacting groups and the atoms that hold them, with the vacuum along +z. The minima and saddles are r²SCAN+rVV10's. The slab is periodic in its plane, so two bonded atoms may be printed a cell apart.", "the path's start": "Si41 4.15 6.73 13.71; Si43 4.01 1.42 13.73; Si44 6.72 4.14 13.72; Si48 1.42 4.01 13.72; Si49 3.21 4.96 14.93; Si52 4.92 3.24 14.93; Cl73 2.67 5.56 16.82; Cl76 5.51 2.73 16.86; F81 2.28 2.81 19.96; Cl82 3.47 2.77 18.82", "the saddle": "Si41 4.18 6.71 13.67; Si43 4.00 1.43 13.78; Si44 6.71 4.18 13.67; Si48 1.42 4.00 13.77; Si49 3.20 5.01 14.97; Si52 5.00 3.21 14.97; Cl73 2.52 6.10 16.59; Cl76 6.05 2.56 16.63; F81 2.27 2.37 18.69; Cl82 2.95 2.99 17.32", "the path's end": "Si41 4.14 6.63 13.81; Si43 4.02 1.54 13.78; Si44 6.88 4.11 13.70; Si48 1.19 4.06 13.59; Si49 2.66 5.17 14.99; Si52 5.53 2.84 15.12; Cl73 2.20 6.10 16.72; Cl76 6.36 1.24 16.09; F81 3.10 3.69 15.54; Cl82 5.41 4.16 16.73"}, "run_times": ["search for the step's paths with the learned potential PET-MAD and D3(BJ), 2 runs (82 atoms): 1,015 to 5,263 s each on 16 vCPUs (AMD EPYC).", "starts for a second search with the learned potential PET-MAD and D3(BJ), 2 runs (82 atoms): 258 to 415 s each on 8 vCPUs (AMD EPYC).", "searches for saddles and their ends with a learned potential, and not DFT, 2 runs (82 atoms): 44 to 92 s each on one shared H100.", "search for the lowest product with the learned potential PET-MAD and D3(BJ) (82 atoms): 176 s on 16 vCPUs (Intel Xeon).", "search for open lines to the bond with the learned potential PET-MAD and D3(BJ) (82 atoms): 710 s on 16 vCPUs (AMD EPYC).", "first guesses at the step's saddles with the learned potential PET-MAD and D3(BJ) (82 atoms): 303 s on 16 vCPUs (AMD EPYC).", "relaxations with a learned potential, and not DFT (82 atoms): 13 s on one shared H100.", "checks of the proposed structures with the learned potential PET-MAD and D3(BJ) (82 atoms): 20 s on 8 vCPUs (AMD EPYC).", "search for an intact product with the learned potential PET-MAD and D3(BJ) (82 atoms): 334 s on 16 vCPUs (AMD EPYC).", "single points of a molecule or a capped cluster in HSE06-D3(BJ), ωB97M-V, r²SCAN+rVV10, in a triple-zeta basis, in PySCF, 4 runs (23 to 25 atoms): 227 to 367 s each on 16 vCPUs (AMD EPYC, Intel Xeon).", "single points of a molecule or a capped cluster in HSE06-D3(BJ), ωB97M-V, r²SCAN+rVV10, in a triple-zeta basis, in PySCF (2 atoms): 13 s on 8 vCPUs (AMD EPYC)."]}